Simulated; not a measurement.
{"formula": "Sc4Co2RhGa", "space_group": "R-3m", "property": "relaxed structure and formation energy", "method": {"name": "r²SCAN", "program": "dft", "known_error": "On magnetic metals in our tests, it missed measured formation enthalpies by 0.08 eV per atom and volumes by 2% on average. Its competing phases and elements may have used any of our builds. Put on one zero, their energies agreed within 0.13 meV per atom in nine of ten, but about one magnetic run in fifty ended in another state."}, "notes": ["A learned potential took the relaxation's first steps, and DFT finished it. No distortion of lower symmetry was looked for, except any that an order of spins or orbitals brings, so the crystal may be unstable against one.", "The hull is built from a list of measured and predicted phases of these elements, in the same method. Most of those were relaxed by a learned potential and then loosely by DFT, which in a few left the potential's cell as it was.", "In our tests the cohesive energies of 22 transition metals missed by 0.4 eV per atom on average, and a compound carries its elements' errors in proportion.", "A label such as Sc1 counts that element's sites, in the structure's order.", "The formation energy is relative to hcp Sc (ferromagnetic in r²SCAN, unlike the real metal; the moments lower that metal by about 40 meV per Sc atom), ferromagnetic fcc Co (lower in r²SCAN than its usual form), fcc Rh and α-Ga.", "Our list of phases has no other structure of this formula, so none was compared.", "r²SCAN puts the magnetic metals Cr, Fe and Co too low in energy beside many of their compounds, so one that has been made can seem unstable, most of all where that element is among its competing phases. In our tests, the formation energies of CoSb, Co₂P, Zr₂Co, HfCo₂, FeGe, FeSi and Cr₃Si lay about 0.1 to 0.2 eV per atom above measured ones, but those of Pt's alloys with Cr or Fe (CrPt₃, FePt, FePt₃ and Fe₃Pt) lay about as far below.", "r²SCAN can give a metal moments that are too large, or that the real one lacks, and can choose the wrong order."], "caution": "Some of these results are doubtful; see the notes after them.", "structure": {"cell": {"a": 4.562, "c": 22.425}, "sites": [["Sc", "6c", 0, 0, 0.1215], ["Sc", "6c", 0, 0, 0.3725], ["Co", "6c", 0, 0, 0.2481], ["Rh", "3a", 0, 0, 0], ["Ga", "3b", 0, 0, 0.5]], "relaxed_in": "r²SCAN", "before_relaxation": {"source": "a calculated one from the Alexandria database", "space_group": "R-3m", "cell": {"a": 4.536, "c": 22.381}, "sites": [["Sc", "6c", 0, 0, 0.1221], ["Sc", "6c", 0, 0, 0.373], ["Co", "6c", 0, 0, 0.2491], ["Rh", "3a", 0, 0, 0], ["Ga", "3b", 0, 0, 0.5]]}}, "values": {"formation_energy_eV_per_atom": -0.595, "energy_above_hull_meV_per_atom": 17, "cohesive_energy_eV_per_atom": 4.83, "band_gap_eV": 0.0, "states_at_fermi_level_per_eV_per_atom": 0.27, "unenhanced_sommerfeld_coefficient_mJ_per_K2_per_mol_of_atoms": 0.63, "density_g_per_cm3": 5.8, "volume_Å3_per_atom": 16.84, "magnetic_order": "antiferromagnetic", "kind_of_order_is_decided_in_this_method": true, "net_moment_μB_per_formula_unit": 0.0, "dimensions_of_bonding": 3, "is_polar": false, "nearest_neighbours_Å": {"Sc–Rh": 2.72, "Sc–Co": 2.76, "Sc–Ga": 2.82}, "neighbours": {"Sc1": "1 Rh at 2.72 Å, 4 Co (3 at 2.76 and 1 at 2.84 Å), 3 Ga at 2.82 Å and 6 Sc (3 at 3.22 and 3 at 3.32 Å)", "Sc2": "3 Rh at 2.78 Å, 4 Co (1 at 2.79 and 3 at 2.83 Å), 1 Ga at 2.86 Å and 6 Sc (3 at 3.17 and 3 at 3.22 Å)", "Co": "8 Sc at 2.76 to 2.84 Å, 3 Ga at 3.21 Å and 3 Rh at 3.25 Å", "Rh": "8 Sc (2 at 2.72 and 6 at 2.78 Å) and 6 Co at 3.25 Å", "Ga": "8 Sc (6 at 2.82 and 2 at 2.86 Å) and 6 Co at 3.21 Å"}, "lowest_mixture_of_other_formulas": [{"formula": "Sc3Co2Ga", "space_group": "P4/mmm", "share_of_atoms": 0.562, "formation_energy_eV_per_atom": -0.459, "structure_is_from": "Alexandria"}, {"formula": "Sc5CoRh4", "space_group": "P4/mmm", "share_of_atoms": 0.312, "formation_energy_eV_per_atom": -0.92, "structure_is_from": "Alexandria"}, {"formula": "Sc2CoGa", "space_group": "P4/mmm", "share_of_atoms": 0.125, "formation_energy_eV_per_atom": -0.531, "structure_is_from": "Alexandria"}], "energy_above_that_mixture_meV_per_atom": 17}, "notes_on_the_results": {"notes": ["The states at the Fermi level are averaged over about 0.1 eV. Its bands overlap so little that this average may be what gives it most of them, so they and the Sommerfeld coefficient are only rough.", "It has no gap, as the valence and conduction bands overlap, by at least 0.13 eV."]}, "run_times": {"relaxation_and_ground_state": ["The learned potential PET-OMat, first guess at the structure, which DFT may not use (8 atoms): 9 s on 4 vCPUs (AMD EPYC).", "r²SCAN single point, 6 runs: from 10 s (8 atoms, 64 k-points, spin-polarised) to 33 s (16 atoms, 128 k-points, spin-polarised, light settings) on 4 vCPUs (AMD EPYC), summing to 1.7 min.", "r²SCAN single point, 7 runs (spin-polarised): from 14 s (16 atoms, 128 k-points, light settings) to 37 s (16 atoms, 336 k-points) on 16 vCPUs (AMD EPYC), summing to 2.4 min.", "r²SCAN relaxation, 2 runs (spin-polarised, 5 steps): 13 s (8 atoms, 256 k-points) and 28 s (16 atoms, 128 k-points) on 16 vCPUs (AMD EPYC).", "r²SCAN single point with band energies, 3 runs (16 atoms, 432 k-points, spin-polarised): from 37 s (bands at 50 k-points) to 46 s (bands at 68 k-points) on 16 vCPUs (AMD EPYC), summing to 2.1 min.", "Together these used 90 vCPU-minutes."]}}